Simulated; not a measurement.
{"material": "amorphous Bi₆₈Nb₂₀Ti₁₂ oxide", "family": "optical oxide films and glasses", "design": {"base": "Bi", "second": "Nb", "second_percent": 20, "third": "Ti", "third_percent": 12, "fourth": null, "fourth_percent": 0}, "nominal_atomic_percent": {"Bi": 24.64, "Nb": 7.25, "O": 63.77, "Ti": 4.35}, "method": "The learned potential PET-MAD-S 1.6 cooled 6 melts of about 100 atoms (starting temperature 3400 to 4200 K) at 75 to 92 K/ps, with its pressure corrected to DFT's, to 45% of their starting temperature, and then to 300 K in a few ps. r²SCAN+rVV10 then relaxed each glass's atoms and volume at 0 K. Springs kept the hot anions from pairing. So fast a quench leaves more disorder than a real glass has, and the composition may really crystallise or unmix. VASP then calculated the cells in r²SCAN+rVV10 at one k-point, without spin. A cell counts as relaxed if no force is over 0.15 eV/Å. A learned potential proposes how the ions follow a strain or a field, and directions in which it slides are pinned. That can leave one cell's modulus a fifth too high. The moduli are Voigt's averages, an upper bound. Neighbours are counted within 1.32 times the cation's usual distance to its three nearest anions, and their means are over the cations. The mean bond length averages each kind of bond's median. The formation energy is from the elements' crystals and molecules, whose runs had their own cutoff and k-meshes, with no correction. The electrons' responses are plain r²SCAN's. The spectrum is of independent electrons on a finer mesh, with the empty bands raised by HSE06's shift. Tauc's line is fitted where α is 30,000 to 200,000 per cm, and no gap is given where it ends well below the cells' lowest transitions. The index is at 633 nm, from ε∞ in a finite field, with that spectrum's dispersion.", "check_against_measurements": {"summary": "Against measurements on dense films and bulk glasses of oxides and oxynitrides, this method's mean error, and its root-mean-square error in a change, were: density 1% low and 5% (45 cases); Young's modulus 18% low and 21% (29 cases); index 1% high and 3% (34 cases); dielectric constant κ 3% low and 37% (76 cases); Tauc gap 13% low and 23% (31 cases, and 1 with no value). Over amorphous materials of all sorts, they were 1% high and 2% for 50 bond lengths, and 1% high and 13% for 53 coordination numbers. No formation energy or thermal conductivity was compared.", "properties": {"density": {"bar": "met", "least_change_taken_as_resolved": "12%"}, "Young's modulus": {"bar": "missed, with an error in a change of 21% (23% among films), against a bar of 11% and 64% for predicting no change", "least_change_taken_as_resolved": "26%"}, "refractive index": {"bar": "missed, with an error in a change of 4.1% among films, against a bar of 3.5% and 19% for predicting no change", "least_change_taken_as_resolved": "7%"}, "dielectric constant κ": {"bar": "missed, with an error in a change of 37% (45% among films), against a bar of 15% and 90% for predicting no change", "least_change_taken_as_resolved": "57%"}, "Tauc gap": {"bar": "missed, with an error in a change of 23%, against a bar of 9% and 39% for predicting no change", "least_change_taken_as_resolved": "26%"}, "mean bond length": {"bar": "missed, with an error in a change of 2.7% among films, against a bar of 2% and 22% for predicting no change", "least_change_taken_as_resolved": "4%"}, "mean coordination number": {"bar": "missed, with an error in a change of 13% (15% among films), against a bar of 10% and 69% for predicting no change", "least_change_taken_as_resolved": "17%"}}}, "density_g_per_cm3": {"mean": 7.345, "standard_error": 0.021, "cells": 5}, "youngs_modulus_gpa": {"mean": 53.067, "standard_error": 1.532, "cells": 5}, "mean_coordination": {"mean": 5.407, "standard_error": 0.021, "cells": 5}, "mean_bond_length_angstrom": {"mean": 2.184, "standard_error": 0.008, "cells": 5}, "formation_energy_ev_per_atom": {"mean": -1.982, "standard_error": 0.011, "cells": 5}, "reuss_lower_bound_on_youngs_modulus_gpa": 45.061, "neighbours": {"Bi": {"O": {"number": 5.423, "median_distance_angstrom": 2.302}}, "Nb": {"O": {"number": 5.432, "median_distance_angstrom": 1.954}}, "O": {"Bi": {"number": 2.078, "median_distance_angstrom": 2.302}, "Nb": {"number": 0.626, "median_distance_angstrom": 1.954}, "Ti": {"number": 0.361, "median_distance_angstrom": 1.902}}, "Ti": {"O": {"number": 5.273, "median_distance_angstrom": 1.902}}}, "notes_on_the_results": {"remarks": ["Cell 1 gave no response to a field. Its Born charges missed their sum rule by over 0.1 e an atom, as a stalled run's can, and it is left out.", "Cell 2 gave no response to a field. Its Born charges missed their sum rule by over 0.1 e an atom, as a stalled run's can, and it is left out.", "Cell 3 gave no response to a field. The electrons didn't reach self-consistency.", "Cell 4 gave no relaxation. The relaxation stalled.", "HSE06's highest filled and lowest empty levels at Γ, which may be a defect's, lie 3.64, 3.42, 3.45 eV apart in the cells. It puts the six levels on each side of the gap 0.81 eV further apart, on average, than r²SCAN does."]}, "run_times": ["melt and quench on the learned potential PET-MAD-S 1.6 (with VASP's single points, to correct its pressure), 6 runs (99 to 102 atoms): 6,153 to 12,110 s each on 4 vCPUs (AMD EPYC).", "r²SCAN+rVV10 relaxation in VASP, 6 runs (99 to 102 atoms): 1,040 to 12,000 s each on 16 vCPUs (AMD EPYC, Intel Xeon).", "r²SCAN response to a field in VASP, 2 runs (99 to 102 atoms): 4,241 to 6,621 s each on 16 vCPUs (AMD EPYC).", "a step, with no result, 2 runs: 3,727 to 5,957 s each on 16 vCPUs (AMD EPYC, Intel Xeon).", "r²SCAN+rVV10 elastic constants in VASP, 5 runs (99 to 102 atoms): 1,449 to 3,198 s each on 16 vCPUs (AMD EPYC, Intel Xeon).", "HSE06 levels in VASP, 3 runs (99 to 102 atoms): 251 to 391 s each on 16 vCPUs (AMD EPYC, Intel Xeon).", "r²SCAN optical spectrum in VASP, 3 runs (99 to 102 atoms): 1,018 to 1,877 s each on 16 vCPUs (AMD EPYC).", "r²SCAN response to a field in VASP, with no result: 3,848 s on 16 vCPUs (Intel Xeon)."]}